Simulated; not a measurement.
{"material": "amorphous Sn₅₈Zr₂₆In₁₆ oxide", "family": "amorphous oxide semiconductors", "design": {"base": "Sn", "second": "Zr", "second_percent": 26, "third": "In", "third_percent": 16, "fourth": null, "fourth_percent": 0}, "nominal_atomic_percent": {"In": 5.48, "O": 65.75, "Sn": 19.86, "Zr": 8.9}, "method": "One cell of this glass, which learned potentials quenched from the melt and DFT then relaxed. One cell's values scatter about the glass's. Springs kept the hot anions from pairing. So fast a quench leaves more disorder than a real glass has, and the composition may really crystallise or unmix. VASP then calculated the cells in r²SCAN+rVV10 at one k-point, without spin. A cell counts as relaxed if no force is over 0.15 eV/Å. A learned potential proposes how the ions follow a strain or a field, and directions in which it slides are pinned. That can leave one cell's modulus a fifth too high. The moduli are Voigt's averages, an upper bound. Neighbours are counted within 1.32 times the cation's usual distance to its three nearest anions, and their means are over the cations. The mean bond length averages each kind of bond's median. The formation energy is from the elements' crystals and molecules, whose runs had their own cutoff and k-meshes, with no correction. The electrons' responses are plain r²SCAN's. The spectrum is of independent electrons on a finer mesh, with the empty bands raised by HSE06's shift. Tauc's line is fitted where α is 30,000 to 200,000 per cm, and no gap is given where it ends well below the cells' lowest transitions. The index is at 633 nm, from ε∞ in a finite field, with that spectrum's dispersion.", "check_against_measurements": {"summary": "Against measurements on dense films and bulk glasses of oxides and oxynitrides, this method's mean error, and its root-mean-square error in a change, were: density 1% low and 5% (45 cases); Young's modulus 18% low and 21% (29 cases); index 1% high and 3% (34 cases); dielectric constant κ 3% low and 37% (76 cases); Tauc gap 13% low and 23% (31 cases, and 1 with no value). Over amorphous materials of all sorts, they were 1% high and 2% for 50 bond lengths, and 1% high and 13% for 53 coordination numbers. No formation energy or thermal conductivity was compared.", "properties": {"density": {"bar": "met", "least_change_taken_as_resolved": "12%"}, "Young's modulus": {"bar": "missed, with an error in a change of 21% (23% among films), against a bar of 11% and 64% for predicting no change", "least_change_taken_as_resolved": "26%"}, "refractive index": {"bar": "missed, with an error in a change of 4.1% among films, against a bar of 3.5% and 19% for predicting no change", "least_change_taken_as_resolved": "7%"}, "dielectric constant κ": {"bar": "missed, with an error in a change of 37% (45% among films), against a bar of 15% and 90% for predicting no change", "least_change_taken_as_resolved": "57%"}, "mean bond length": {"bar": "missed, with an error in a change of 2.7% among films, against a bar of 2% and 22% for predicting no change", "least_change_taken_as_resolved": "4%"}, "mean coordination number": {"bar": "missed, with an error in a change of 13% (15% among films), against a bar of 10% and 69% for predicting no change", "least_change_taken_as_resolved": "17%"}}}, "atoms_in_the_cell": {"In": 6, "O": 67, "Sn": 20, "Zr": 9}, "density_g_per_cm3": 6.195, "youngs_modulus_gpa": 121.939, "mean_coordination": 6.057, "mean_bond_length_angstrom": 2.099, "formation_energy_ev_per_atom": -2.234, "bulk_modulus_gpa": 118.581, "shear_modulus_gpa": 45.89, "failures": [], "structure_from_the_learned_potential": {"cubic_cell_side_angstrom": 10.993, "positions_angstrom": {"In": [[0.162, 6.846, 1.484], [10.526, 9.319, 3.994], [5.054, 6.875, 6.27], [6.214, 4.862, 10.016], [4.07, 2.168, 10.618], [7.524, 10.312, 3.316]], "O": [[5.205, 9.402, 10.417], [7.765, 4.97, 5.745], [4.2, 5.063, 5.8], [4.276, 1.991, 8.112], [6.76, 7.711, 5.764], [4.266, 4.1, 9.748], [4.033, 5.672, 2.602], [2.225, 1.412, 9.988], [0.682, 1.796, 1.926], [0.931, 1.603, 6.134], [9.093, 7.156, 7.011], [9.298, 10.747, 2.214], [3.542, 7.767, 4.972], [9.739, 8.251, 2.178], [10.821, 3.173, 3.869], [10.433, 3.619, 10.184], [6.063, 4.068, 3.597], [8.182, 5.406, 8.999], [0.036, 1.324, 8.366], [4.185, 10.189, 3.473], [2.285, 4.038, 3.764], [6.432, 0.174, 1.682], [1.447, 9.44, 4.996], [7.836, 1.711, 3.442], [8.853, 2.634, 5.865], [7.2, 8.395, 8.575], [10.916, 6.666, 8.843], [1.519, 5.516, 5.688], [7.919, 8.797, 0.131], [3.319, 0.114, 6.384], [10.956, 0.247, 10.899], [9.132, 10.326, 7.051], [5.16, 6.632, 10.889], [6.527, 10.742, 7.867], [1.72, 5.54, 0.869], [8.412, 0.3, 10.54], [8.023, 6.229, 3.213], [2.816, 7.524, 9.974], [6.043, 1.988, 5.948], [5.508, 2.861, 1.104], [9.979, 9.058, 9.392], [1.628, 7.684, 7.377], [1.194, 10.118, 2.392], [10.478, 4.466, 6.863], [6.348, 3.76, 7.925], [9.37, 6.659, 0.087], [4.115, 1.987, 3.88], [0.685, 8.554, 0.275], [7.274, 5.431, 0.801], [10.404, 4.877, 1.808], [3.537, 8.396, 1.628], [10.462, 7.17, 4.889], [6.419, 10.458, 5.1], [7.688, 3.252, 10.407], [2.889, 3.114, 1.251], [1.65, 7.164, 3.101], [8.497, 2.078, 8.208], [3.666, 0.291, 0.902], [2.324, 3.359, 7.259], [8.557, 8.994, 4.665], [5.065, 6.071, 8.221], [4.415, 8.607, 7.445], [1.849, 10.073, 8.335], [9.094, 2.406, 1.233], [6.428, 8.622, 2.367], [6.024, 1.13, 10.033], [10.114, 0.361, 4.612]], "Sn": [[1.7, 0.439, 0.857], [1.017, 8.371, 9.289], [6.977, 10.101, 9.775], [4.67, 7.786, 9.27], [8.513, 4.111, 7.443], [4.956, 9.817, 1.497], [9.863, 1.575, 2.991], [2.566, 8.985, 3.353], [2.85, 5.948, 4.284], [7.258, 3.141, 4.751], [2.631, 9.211, 6.627], [7.754, 7.271, 1.571], [6.325, 1.74, 8.023], [8.966, 7.314, 9.089], [4.158, 4.096, 7.697], [7.174, 1.8, 0.764], [3.392, 6.551, 0.839], [9.072, 4.556, 0.319], [7.471, 9.431, 6.529], [8.451, 6.854, 4.991]], "Zr": [[2.124, 1.284, 7.921], [1.157, 3.764, 2.06], [0.918, 3.535, 5.557], [9.924, 1.035, 6.585], [9.851, 1.78, 9.912], [4.411, 3.529, 2.694], [0.084, 6.485, 6.748], [9.838, 9.63, 0.496], [4.708, 0.574, 5.017]]}}, "structure_relaxed_by_dft": {"cubic_cell_side_angstrom": 10.993, "positions_angstrom": {"In": [[0.16, 6.849, 1.494], [10.522, 9.308, 3.998], [5.041, 6.875, 6.254], [6.221, 4.849, 10.015], [4.063, 2.162, 10.625], [7.518, 10.312, 3.315]], "O": [[5.202, 9.413, 10.427], [7.771, 4.969, 5.75], [4.208, 5.054, 5.775], [4.274, 1.982, 8.096], [6.762, 7.702, 5.789], [4.266, 4.092, 9.742], [4.028, 5.682, 2.584], [2.215, 1.409, 9.986], [0.664, 1.794, 1.905], [0.931, 1.608, 6.132], [9.095, 7.189, 7.024], [9.299, 10.75, 2.214], [3.544, 7.774, 4.953], [9.74, 8.254, 2.184], [10.839, 3.167, 3.859], [10.449, 3.62, 10.212], [6.1, 4.074, 3.573], [8.187, 5.389, 8.987], [0.029, 1.333, 8.362], [4.182, 10.202, 3.474], [2.29, 4.045, 3.759], [6.425, 0.175, 1.675], [1.444, 9.456, 5.002], [7.832, 1.687, 3.464], [8.869, 2.631, 5.852], [7.141, 8.35, 8.631], [10.922, 6.666, 8.854], [1.522, 5.526, 5.682], [7.914, 8.816, 0.162], [3.318, 0.117, 6.387], [10.953, 0.239, 10.884], [9.13, 10.312, 7.056], [5.186, 6.637, 10.885], [6.546, 10.724, 7.877], [1.725, 5.55, 0.867], [8.407, 0.313, 10.553], [8.011, 6.239, 3.221], [2.852, 7.548, 9.95], [6.047, 1.982, 5.949], [5.513, 2.873, 1.095], [9.961, 9.052, 9.401], [1.633, 7.684, 7.371], [1.197, 10.127, 2.389], [10.479, 4.467, 6.868], [6.348, 3.752, 7.914], [9.355, 6.649, 0.092], [4.132, 2.005, 3.879], [0.696, 8.553, 0.271], [7.265, 5.417, 0.812], [10.407, 4.881, 1.821], [3.531, 8.391, 1.634], [10.457, 7.157, 4.89], [6.417, 10.46, 5.106], [7.697, 3.243, 10.395], [2.896, 3.104, 1.26], [1.629, 7.185, 3.11], [8.495, 2.072, 8.202], [3.658, 0.284, 0.898], [2.336, 3.361, 7.242], [8.549, 8.992, 4.668], [5.064, 6.065, 8.206], [4.415, 8.613, 7.431], [1.822, 10.079, 8.319], [9.07, 2.421, 1.255], [6.409, 8.616, 2.378], [6.014, 1.13, 10.029], [10.12, 0.353, 4.618]], "Sn": [[1.693, 0.441, 0.851], [1.023, 8.37, 9.287], [6.978, 10.096, 9.791], [4.73, 7.795, 9.253], [8.516, 4.098, 7.441], [4.947, 9.815, 1.502], [9.859, 1.573, 3.002], [2.562, 8.996, 3.356], [2.842, 5.964, 4.264], [7.261, 3.134, 4.752], [2.63, 9.215, 6.627], [7.736, 7.267, 1.576], [6.32, 1.726, 8.028], [8.962, 7.301, 9.095], [4.174, 4.097, 7.686], [7.169, 1.798, 0.753], [3.397, 6.563, 0.806], [9.068, 4.541, 0.345], [7.471, 9.425, 6.522], [8.447, 6.855, 5.0]], "Zr": [[2.124, 1.286, 7.914], [1.152, 3.761, 2.054], [0.934, 3.539, 5.551], [9.922, 1.025, 6.585], [9.855, 1.783, 9.916], [4.422, 3.552, 2.696], [0.085, 6.489, 6.75], [9.838, 9.629, 0.503], [4.705, 0.579, 5.018]]}}, "run_times": ["melt and quench on the learned potential PET-MAD-S 1.6 (with VASP's single points, to correct its pressure), 6 runs (97 to 102 atoms): 3,176 to 8,652 s each on 16 vCPUs (AMD EPYC).", "r²SCAN+rVV10 relaxation in VASP, 6 runs (97 to 102 atoms): 425 to 1,098 s each on 16 vCPUs (AMD EPYC, Intel Xeon).", "r²SCAN response to a field in VASP, 4 runs (97 to 102 atoms): 1,581 to 2,561 s each on 16 vCPUs (AMD EPYC, Intel Xeon).", "r²SCAN+rVV10 force constants in VASP, 4 runs (97 to 102 atoms): 1,029 to 1,400 s each on 16 vCPUs (AMD EPYC, Intel Xeon).", "r²SCAN+rVV10 elastic constants in VASP, 6 runs (97 to 102 atoms): 1,147 to 1,973 s each on 16 vCPUs (AMD EPYC, Intel Xeon).", "HSE06 levels in VASP, 4 runs (97 to 102 atoms): 301 to 533 s each on 16 vCPUs (AMD EPYC).", "r²SCAN optical spectrum in VASP, 4 runs (97 to 102 atoms): 930 to 2,919 s each on 16 vCPUs (AMD EPYC, Intel Xeon)."]}